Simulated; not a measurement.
{"formula": "Rb(H2SeO3)(HSeO3)", "space_group": "P2_12_12_1", "property": "electric field gradients and quadrupole couplings", "method": {"name": "r²SCAN", "program": "dft", "known_error": "In our tests on 74 crystals, 83 quadrupole couplings of various elements lay typically 10% from the measured ones, and within 25% four times in five, though small ones can be far off."}, "notes": ["The gradients are for atoms at rest. Vzz is the tensor's principal value of largest size. A coupling is the size of eQVzz/h, for the isotope's tabulated quadrupole moment Q (Stone, IAEA, INDC(NDS)-0833, 2021). A site's number counts its element's sites in the structure's order.", "Our tests had no ²H. Where water or a CH₃, NH₃ or NH₄ group turns, a measured coupling is an average, and can be far smaller.", "The remaining notes are on the crystal's structure and ground state.", "The gap in r²SCAN is typically 20 to 30% too narrow, by our tests."], "caution": "Some of these results are doubtful; see the notes after them.", "structure": {"cell": {"a": 5.941, "b": 6.268, "c": 17.84}, "sites": [["Rb", "4a", 0.016, 0.0224, 0.3341], ["H", "4a", 0.0269, 0.2485, 0.7174], ["H", "4a", 0.1502, 0.0416, 0.1375], ["H", "4a", 0.2275, 0.7041, 0.5158], ["Se", "4a", 0.0215, 0.9171, 0.9945], ["Se", "4a", 0.0378, 0.4476, 0.8557], ["O", "4a", 0.0276, 0.4461, 0.4129], ["O", "4a", 0.055, 0.72, 0.8311], ["O", "4a", 0.1742, 0.3234, 0.7879], ["O", "4a", 0.2053, 0.5654, 0.5444], ["O", "4a", 0.2389, 0.9025, 0.6773], ["O", "4a", 0.2437, 0.0721, 0.9769]], "relaxed_in": "r²SCAN", "starting_structure": "a measured one from the Crystallography Open Database"}, "values": {"sites": {"Rb": {"Vzz_1e21_V_per_m2": 1.86, "asymmetry": 0.71, "Vzz_axis": "at 80° to its shortest bond (to O)", "isotope": "87Rb", "quadrupole_coupling_size_MHz": 6.0, "highest_NQR_line_MHz": 3.24}, "H1": {"Vzz_1e21_V_per_m2": 2.52, "asymmetry": 0.13, "isotope": "2H", "quadrupole_coupling_size_MHz": 0.174, "highest_NQR_line_MHz": 0.136}, "H2": {"Vzz_1e21_V_per_m2": 1.92, "asymmetry": 0.21, "isotope": "2H", "quadrupole_coupling_size_MHz": 0.133, "highest_NQR_line_MHz": 0.107}, "H3": {"Vzz_1e21_V_per_m2": 2.3, "asymmetry": 0.16, "isotope": "2H", "quadrupole_coupling_size_MHz": 0.159, "highest_NQR_line_MHz": 0.126}, "Se1": {"Vzz_1e21_V_per_m2": -38.7, "asymmetry": 0.33}, "Se2": {"Vzz_1e21_V_per_m2": -39.8, "asymmetry": 0.32}, "O1": {"Vzz_1e21_V_per_m2": 13.9, "asymmetry": 0.26, "isotope": "17O", "quadrupole_coupling_size_MHz": 8.61, "highest_NQR_line_MHz": 2.55}, "O2": {"Vzz_1e21_V_per_m2": 13.1, "asymmetry": 0.87, "isotope": "17O", "quadrupole_coupling_size_MHz": 8.13, "highest_NQR_line_MHz": 2.2}, "O3": {"Vzz_1e21_V_per_m2": 14.6, "asymmetry": 0.12, "isotope": "17O", "quadrupole_coupling_size_MHz": 9.02, "highest_NQR_line_MHz": 2.7}, "O4": {"Vzz_1e21_V_per_m2": 12.7, "asymmetry": 0.93, "isotope": "17O", "quadrupole_coupling_size_MHz": 7.84, "highest_NQR_line_MHz": 2.1}, "O5": {"Vzz_1e21_V_per_m2": 12.9, "asymmetry": 0.96, "isotope": "17O", "quadrupole_coupling_size_MHz": 8.0, "highest_NQR_line_MHz": 2.13}, "O6": {"Vzz_1e21_V_per_m2": 13.8, "asymmetry": 0.03, "isotope": "17O", "quadrupole_coupling_size_MHz": 8.51, "highest_NQR_line_MHz": 2.55}}}, "ground_state": {"method": "r²SCAN", "program": "dft", "energy_above_hull_meV_per_atom": 0, "magnetic_order": "none"}, "notes_on_the_results": {"notes": ["Where the asymmetry is near 1, Vzz's sign and axis say little.", "The remaining notes are on the crystal's structure and ground state.", "Learned potentials relaxed some other structures of this formula and put them higher, and DFT didn't calculate them, so one may still be lower."]}, "run_times": {"this_property": ["r²SCAN single point with electric field gradients (48 atoms, 72 k-points): 48 s on 16 vCPUs (AMD EPYC)."]}}